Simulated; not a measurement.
{"formula": "C5H6N3Br", "space_group": "P-1", "property": "band gap", "method": {"name": "HSE06, without phonons or spin–orbit coupling, but for the values that name the coupling", "program": "dft", "known_error": ""}, "notes": ["HSE06's band edges were sought on its k-mesh, at points where the ground state's bands lie at or near their edges, and where its own levels pointed to a narrower gap. So a place that symmetry doesn't fix is usually taken from those bands, and is only rough.", "Coordinates of k are in the reciprocal axes of the conventional cell."], "values": {"band_gap_eV": 3.75, "gap_type": "indirect", "valence_top_at": "zone-boundary point k = (0.5, 0.5, 0.5)", "conduction_bottom_at": "zone-boundary point k = (0.5, −0.5, 0)", "least_direct_gap_eV": 3.8, "least_direct_gap_at": "near k = (0.44, −0.5, 0.22)", "band_gap_with_spin_orbit_eV": 3.75}, "structure": {"cell": {"a": 3.845, "b": 9.418, "c": 9.921, "alpha": 65.48, "beta": 83.9, "gamma": 94.62}, "sites": [["C", "2i", 0.0247, 0.0115, 0.2305], ["C", "2i", 0.1277, 0.1481, 0.0993], ["C", "2i", 0.1532, 0.7132, 0.7908], ["C", "2i", 0.1762, 0.9777, 0.6505], ["C", "2i", 0.4353, 0.56, 0.6758], ["H", "2i", 0.1664, 0.4771, 0.9009], ["H", "2i", 0.2848, 0.1466, 0.0023], ["H", "2i", 0.2729, 0.0806, 0.5458], ["H", "2i", 0.3123, 0.3626, 0.3649], ["H", "2i", 0.2873, 0.5898, 0.5815], ["H", "2i", 0.5165, 0.5618, 0.287], ["N", "2i", 0.0381, 0.2857, 0.0867], ["N", "2i", 0.2403, 0.5746, 0.801], ["N", "2i", 0.2629, 0.8409, 0.6596], ["Br", "2i", 0.1516, 0.8152, 0.2484]], "relaxed_in": "r²SCAN+rVV10", "starting_structure": "a measured one from the Crystallography Open Database"}, "ground_state": {"method": "r²SCAN+rVV10", "program": "dft", "energy_above_hull_meV_per_atom": 280, "band_gap_eV": 2.87, "magnetic_order": "none"}, "notes_on_the_results": {"notes": ["Spin–orbit coupling doesn't change the gap in r²SCAN on this structure, and so is taken not to change HSE06's.", "The remaining notes are on the crystal's structure and ground state.", "Its volume ends 6% smaller than in the measured structure from which it began. The calculation leaves out thermal and zero-point expansion."]}, "run_times": {"this_property": ["HSE06 single point with band energies (30 atoms, 48 k-points, bands at 5 k-points): 20 s on 32 vCPUs (Intel Xeon).", "r²SCAN single point, 2 runs (30 atoms): 6 s (36 k-points) and 9 s (160 k-points) on 16 vCPUs (AMD EPYC).", "r²SCAN single point with band energies, 2 runs (30 atoms, 36 k-points): 5 s (bands at 45 k-points) and 9 s (bands at 130 k-points) on 16 vCPUs (AMD EPYC).", "r²SCAN+SOC single point with band energies (30 atoms, 36 k-points, with a search for the band edges over many further k-points): 8 s on 16 vCPUs (AMD EPYC).", "Together these used 21 vCPU-minutes.", "Of these, the runs added for a study of the band edges with spin–orbit coupling (methods run: r²SCAN, r²SCAN+SOC) used 9.9 vCPU-minutes.", "A calculation may also rest on runs that weren't added for it."]}}